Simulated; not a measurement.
{"formula": "LiPuH2Cl8", "space_group": "P-1", "property": "orbital make-up of the electronic states", "method": {"name": "r²SCAN+rVV10, with Löwdin's projections of the states", "program": "our DFT code", "known_error": "In our tests on 61 crystals, our DFT code and VASP agreed within 0.05 eV on a centre and 1 point on a share nine times in ten, but another choice of orbitals often changes a share by 10 to 60% of itself, and typically moves a centre by 0.1 eV, or by 0.3 for an early metal's d and 0.7 for a metal's p."}, "notes": ["Our DFT code projects the states on free atoms' orbitals, made orthogonal by Löwdin's method, and our own script averages over energy, so counts and shares are approximate.", "A shell's centre is the mean energy of the middle 80% of its filled states, over all its element's atoms, and its marks are the means around their 10% and 90% points. Its count includes its share of the bonds, so a formally empty shell has one too.", "Energies are from the valence-band top, and states are counted down to −12 eV, or −17 for Pu 6d and Cl 3p. A shell may have gaps between its marks, so its centre is a mean and needn't be a level. Weight in a distant band can pull a mark far out, and the centre too.", "In reality the 5f states of Pu are much changed by spin–orbit coupling and by correlation, which are left out, so their figures are only a rough guide.", "The shares of the highest filled and the lowest empty state are means over any states that are degenerate with them. Those within 0.3 eV can differ, since a flatter band nearby can outweigh that state.", "The rest of the states lies in shells that aren't named, such as most elements' outer s, or in no orbital, as between the atoms. Most metals' empty p shells aren't projected on, so their neighbours' counts and shares take in part of that weight.", "The d shell of Pu is wide enough to take in part of the neighbours' states, so its weight in the filled states can be too high.", "The remaining notes are on the crystal's structure and ground state.", "A partly filled 5f shell has several states in r²SCAN, and a calculation can end in one that is up to 0.1 eV per atom above the lowest, with another gap and another ranking of the magnetic orders.", "r²SCAN puts the filled 5f levels of plutonium too high and the empty ones too low, so the real gap may be much wider than r²SCAN's, as it was by 1.5 to 2 eV in our tests of three dioxides.", "r²SCAN+rVV10 can choose the wrong magnetic order, or give one to a crystal that really has none."], "caution": "The crystal's structure or ground state is in some doubt; see the notes after the results.", "values": {"filled_shells": {"Pu 6d": {"electrons_per_atom": 2.5, "centre_eV": null, "lower_mark_eV": null, "upper_mark_eV": -1.6}, "Pu 5f": {"electrons_per_atom": 4.8, "centre_eV": -1.29, "lower_mark_eV": -2.0, "upper_mark_eV": -0.2}, "H 1s": {"electrons_per_atom": 0.4, "centre_eV": -4.84, "lower_mark_eV": -4.9, "upper_mark_eV": -4.5}, "Cl 3p": {"electrons_per_atom": 5.3, "centre_eV": -1.46, "lower_mark_eV": -3.3, "upper_mark_eV": -0.4}}, "shares_within_0.3_eV_of_the_valence_band_top_percent": {"Cl 3p": 80, "Pu 5f": 19, "the rest": 1}, "shares_within_0.3_eV_of_the_conduction_band_bottom_percent": {"Pu 5f": 81, "Cl 3p": 18, "the rest": 2}, "shares_of_the_highest_filled_state_percent": {"Cl 3p": 75, "Pu 5f": 24, "the rest": 1}, "shares_of_the_lowest_empty_state_percent": {"Pu 5f": 99, "the rest": 1}}, "structure": {"cell": {"a": 5.995, "b": 6.3, "c": 7.36, "alpha": 90.09, "beta": 89.85, "gamma": 90.28}, "sites": [["Li", "1a", 0, 0, 0], ["Pu", "1b", 0, 0, 0.5], ["H", "2i", 0.2731, 0.6491, 0.8265], ["Cl", "2i", 0.2312, 0.1688, 0.747], ["Cl", "2i", 0.2331, 0.1644, 0.252], ["Cl", "2i", 0.2514, 0.6845, 0.505], ["Cl", "2i", 0.2621, 0.6763, 1.0011]], "relaxed_in": "r²SCAN+rVV10", "starting_structure": "a calculated one from the Alexandria database"}, "ground_state": {"method": "r²SCAN+rVV10", "program": "our DFT code", "energy_above_hull_meV_per_atom": 36, "magnetic_order": "antiferromagnetic"}, "notes_on_the_results": {"notes": ["Part of Pu 6d lies far down, among the s bands, which pull its lower mark down to −13.8 eV, and can pull its centre too, which comes out at −5.13 eV, so neither is given as a value.", "The remaining notes are on the crystal's structure and ground state.", "The ground state's moments on plutonium are the spins alone, without the orbital moments that spin–orbit coupling brings. The real moments on plutonium, and their order, may be quite different, or they may vanish."]}, "run_times": {"this_property": ["Our DFT code, r²SCAN+rVV10 single point with density of states (24 atoms, 45 k-points, 360-point k-mesh for the density of states, spin-polarised): 6.3 min on 16 vCPUs (Intel Xeon)."]}}